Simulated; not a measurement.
{"material": "amorphous Zr₇₆W₂₄", "family": "amorphous metals", "design": {"base": "Zr", "second": "W", "second_percent": 24, "third": null, "third_percent": 0, "fourth": null, "fourth_percent": 0}, "nominal_atomic_percent": {"W": 24.0, "Zr": 76.0}, "method": "One cell of this glass, which learned potentials quenched from the melt and DFT then relaxed. One cell's values scatter about the glass's. So fast a quench leaves more disorder than a real glass has, and the composition may really crystallise or unmix. VASP then calculated the cells in r²SCAN at one k-point, without spin. A cell counts as relaxed if no force is over 0.15 eV/Å. For the moduli, our DFT code relaxed the atoms of this cell further, to a tolerance of 0.01 eV/Å, in r²SCAN at one k-point, at VASP's volume and with spin treated as in VASP. Atoms moved by up to 0.99 Å, so the moduli are of a slightly different structure from the other values'. Our DFT code then relaxed the atoms again under each of six strains, at ±1%. A cell gives no moduli if an atom then moves by over 0.15 Å. One k-point is coarse for a metal, so a finer mesh could move the moduli either way. The moduli are Voigt's averages, an upper bound. Neighbours are counted within the mean of their solid-angle shells, and their means are over the atoms. The mean bond length averages each kind of bond's median. The formation energy is from the elements' crystals and molecules, whose runs had their own cutoff and k-meshes, with no correction.", "check_against_measurements": {"summary": "Against measurements on amorphous metals, this method's mean error, and its root-mean-square error in a change, were: density 3% high and 9% (31 cases); Young's modulus 9% low and 17% (58 cases, and 2 with no value). Over amorphous materials of all sorts, they were 1% high and 2% for 50 bond lengths, and 1% high and 13% for 53 coordination numbers. No formation energy or thermal conductivity was compared. Magnetisations were compared almost only for alloys rich in Fe, Co and Ni. The spins start parallel, so a dilute alloy can keep a moment here and really be no ferromagnet, as Co₄₅Y₅₅ did, with 0.12 T. Moduli for which DFT relaxed the atoms under strain, as here, weren't compared with measurements. In those that were, a learned potential proposed how the atoms shift, which relaxes them less fully, and so gives stiffer values. So this record's method is probably further below measured moduli, on average, than that comparison shows.", "properties": {"density": {"bar": "missed, with an error in a change of 9%, against a bar of 5.5% and 80% for predicting no change", "least_change_taken_as_resolved": "10%"}, "Young's modulus": {"bar": "unchecked", "least_change_taken_as_resolved": "22%"}}}, "atoms_in_the_cell": {"W": 24, "Zr": 76}, "density_g_per_cm3": 8.764, "youngs_modulus_gpa": 63.546, "mean_coordination": 12.24, "mean_bond_length_angstrom": 3.118, "formation_energy_ev_per_atom": 0.214, "bulk_modulus_gpa": 110.231, "shear_modulus_gpa": 22.632, "failures": [], "structure_from_the_learned_potential": {"cubic_cell_side_angstrom": 12.911, "positions_angstrom": {"W": [[4.419, 6.606, 8.486], [8.711, 5.474, 2.529], [5.132, 5.578, 5.673], [10.177, 6.491, 4.397], [12.139, 8.09, 6.499], [3.612, 10.592, 4.112], [8.812, 7.671, 12.799], [6.641, 7.076, 4.186], [2.386, 10.116, 1.727], [1.994, 1.851, 10.184], [7.068, 1.499, 10.294], [6.423, 5.11, 7.996], [10.202, 10.88, 3.346], [3.914, 8.337, 0.636], [2.938, 0.032, 4.76], [4.346, 8.196, 3.16], [1.277, 2.077, 12.783], [3.504, 3.172, 1.382], [12.65, 9.889, 8.523], [7.695, 4.246, 10.114], [7.164, 10.526, 7.528], [12.885, 6.184, 4.117], [3.732, 5.714, 0.971], [0.613, 3.876, 4.857]], "Zr": [[11.814, 9.814, 0.875], [3.215, 3.977, 7.018], [12.401, 6.979, 9.018], [4.201, 8.195, 6.072], [9.022, 1.43, 11.894], [0.473, 2.846, 8.083], [1.569, 11.062, 6.531], [5.594, 10.501, 1.927], [8.114, 2.953, 7.674], [9.51, 0.216, 8.91], [0.571, 1.719, 2.51], [10.428, 5.732, 11.084], [3.299, 7.505, 11.07], [6.369, 6.874, 1.286], [10.815, 0.573, 3.753], [12.424, 12.748, 8.181], [6.994, 7.707, 7.075], [5.967, 3.278, 12.718], [4.988, 12.445, 9.773], [4.449, 11.088, 6.993], [11.109, 6.437, 1.317], [10.746, 1.914, 6.49], [11.087, 0.082, 0.902], [3.235, 12.822, 1.92], [11.617, 4.962, 6.591], [0.021, 4.036, 10.898], [11.242, 3.247, 0.41], [6.636, 0.37, 7.626], [8.149, 4.933, 5.357], [3.899, 1.106, 11.961], [5.011, 2.959, 9.386], [5.579, 2.765, 5.902], [5.641, 1.517, 2.342], [8.627, 2.485, 1.868], [8.723, 8.592, 2.473], [2.063, 5.331, 9.299], [9.365, 8.84, 5.566], [8.107, 12.32, 2.567], [2.987, 5.782, 3.759], [2.141, 8.625, 8.478], [6.53, 12.638, 12.7], [6.672, 9.916, 4.719], [7.815, 11.038, 10.185], [3.126, 0.931, 7.488], [0.584, 11.531, 3.235], [1.575, 6.259, 6.541], [8.402, 4.826, 12.751], [5.964, 4.377, 2.986], [5.67, 5.919, 11.09], [0.965, 4.55, 1.586], [3.031, 4.157, 11.77], [0.607, 1.066, 5.503], [6.398, 9.23, 12.177], [5.213, 9.24, 9.321], [1.266, 7.586, 1.755], [11.716, 8.705, 3.627], [1.059, 9.444, 11.612], [1.599, 8.649, 4.616], [9.035, 10.656, 0.076], [1.031, 12.22, 12.845], [11.017, 3.87, 3.585], [9.965, 9.756, 8.284], [8.886, 12.105, 5.856], [5.685, 12.67, 4.676], [7.902, 7.563, 10.04], [3.126, 2.762, 4.125], [9.475, 6.228, 7.952], [3.818, 10.821, 12.109], [11.4, 11.346, 10.899], [10.326, 3.222, 9.475], [1.942, 11.766, 9.709], [0.549, 6.579, 12.007], [10.761, 8.611, 11.124], [8.042, 1.918, 4.576], [11.637, 10.959, 5.778], [12.144, 1.221, 10.928]]}}, "structure_relaxed_by_dft": {"cubic_cell_side_angstrom": 12.906, "positions_angstrom": {"W": [[4.38, 6.566, 8.422], [8.674, 5.481, 2.582], [5.115, 5.485, 5.706], [10.271, 6.502, 4.529], [11.982, 7.958, 6.458], [3.569, 10.655, 4.062], [8.762, 7.723, 12.791], [6.461, 7.06, 4.202], [2.355, 10.172, 1.667], [2.064, 1.847, 10.169], [7.119, 1.686, 10.335], [6.432, 5.092, 7.961], [10.225, 10.951, 3.288], [3.929, 8.358, 0.567], [2.875, 0.099, 4.702], [4.328, 8.378, 3.105], [1.304, 2.06, 12.802], [3.412, 3.089, 1.33], [12.644, 9.776, 8.443], [7.706, 4.329, 10.132], [7.082, 10.508, 7.505], [12.895, 6.227, 4.133], [3.708, 5.697, 0.97], [0.742, 3.899, 4.796]], "Zr": [[11.928, 9.718, 0.78], [3.22, 3.887, 7.043], [12.389, 6.782, 9.073], [4.154, 8.167, 6.057], [9.227, 1.73, 11.942], [0.478, 2.818, 8.125], [1.56, 11.156, 6.495], [5.483, 10.777, 1.838], [8.13, 3.001, 7.704], [9.397, 0.151, 9.197], [0.563, 1.75, 2.544], [10.378, 5.764, 11.196], [3.222, 7.362, 11.084], [6.311, 6.857, 1.317], [10.829, 0.687, 3.778], [12.374, 12.625, 8.208], [6.94, 7.734, 7.031], [5.951, 3.262, 12.723], [5.211, 12.428, 9.721], [4.428, 11.071, 6.955], [11.077, 6.409, 1.419], [10.676, 1.785, 6.729], [11.144, 12.899, 0.914], [3.149, 0.035, 1.867], [11.616, 4.845, 6.646], [12.821, 4.023, 10.965], [11.25, 3.252, 0.583], [6.74, 0.368, 7.552], [8.097, 4.935, 5.3], [3.984, 1.06, 11.929], [4.96, 2.983, 9.447], [5.632, 2.735, 5.851], [5.646, 1.484, 2.296], [8.572, 2.58, 1.916], [8.657, 8.507, 2.526], [2.082, 5.169, 9.314], [9.321, 8.925, 5.49], [8.102, 12.319, 2.589], [3.036, 5.915, 3.758], [2.105, 8.55, 8.432], [6.773, 12.783, 12.578], [6.615, 9.939, 4.666], [7.846, 10.659, 10.204], [3.189, 0.902, 7.457], [0.484, 11.587, 3.207], [1.574, 6.215, 6.526], [8.39, 4.864, 12.825], [5.925, 4.342, 2.951], [5.592, 5.887, 11.094], [0.915, 4.577, 1.685], [2.99, 4.134, 11.756], [0.535, 1.12, 5.531], [6.415, 9.23, 12.248], [5.144, 9.176, 9.372], [1.334, 7.602, 1.731], [11.726, 8.771, 3.567], [1.147, 9.393, 11.559], [1.521, 8.724, 4.699], [9.087, 10.601, 0.17], [1.102, 12.173, 12.695], [11.062, 3.894, 3.642], [9.948, 9.739, 8.202], [8.935, 12.116, 5.864], [5.635, 12.688, 4.661], [7.853, 7.413, 10.026], [3.188, 2.826, 4.131], [9.505, 6.316, 7.789], [3.899, 10.904, 12.015], [11.598, 11.225, 10.893], [10.381, 3.295, 9.428], [2.089, 11.73, 9.596], [0.417, 6.567, 12.067], [10.67, 8.645, 11.01], [8.03, 1.893, 4.587], [11.636, 10.913, 5.76], [12.206, 1.194, 10.891]]}}, "run_times": ["tight r²SCAN relaxation in our DFT code, 6 runs (100 atoms): 32 to 115 s each on 16 vCPUs (AMD EPYC).", "r²SCAN relaxations in our DFT code at a strain of each sign, 22 runs (100 atoms): 61 to 232 s each on 16 vCPUs (AMD EPYC, Intel Xeon)."]}